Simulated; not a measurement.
{"formula": "Ba4Zr3TiO12", "space_group": "I4mm", "property": "core-level shift in X-ray photoemission", "of": {"line": "Ti 2p", "reference": "titanium, in space group 194"}, "method": {"name": "r²SCAN without spin–orbit coupling, with a core electron taken out of one atom in a supercell of 40 atoms, and the valence electrons relaxed (ΔSCF). Our own script subtracts the reference crystal's result", "program": "VASP 6.6.1, with our DFT code and pydefect 0.10.1 for a charged supercell's images", "known_error": "In our tests on 16 lines of oxides with a gap, 11 shifts were 0.4 to 1.5 eV above the measured ones, by 1.1 on average, and the others, which were Ti's and those of the narrow-gap Bi₂O₂Se, were up to 0.8 below them."}, "notes": ["The hole leaves the supercell charged. The screening part includes a correction of +0.52 eV for its periodic images, with the electrons' permittivity of 4.7 to 4.8 that our DFT code gives in r²SCAN.", "Counted from the valence band's top, as the known error's measurements of such crystals are too, a shift tells as much of that top as of the atom's charge. Counted from the Fermi level, as most spectra are, the line would lie higher by up to that top's real distance from the conduction band. The top is r²SCAN's, whose error differs between kinds of state, so a small shift between two crystals with unlike tops may be the functional's.", "A positive shift is a higher binding energy than the reference's. The initial-state part is from the level's depth in the ground state, and the screening part is positive where the hole is screened less well than in the reference. Satellites, vibrations and surfaces are left out.", "The level's depth is from the crystal's own cell, and the screening part from two runs of the supercell with the same settings, with the hole and without. There the hole's atom is a species of its own, and the others may have softer PAW files.", "The reference was calculated at its measured structure.", "The remaining notes are on the crystal's structure and ground state.", "In a wide-gap oxide of Ti, V, Nb, Ta, Mo or W, the gap in r²SCAN is typically 0 to 15% below the measured edge of absorption, by our tests."], "structure": {"cell": {"a": 8.302, "c": 8.323}, "sites": [["Ba", "8c", 0.2495, 0.2495, 0], ["Zr", "2a", 0, 0, 0.2465], ["Zr", "4b", 0, 0.5, 0.2521], ["Ti", "2a", 0, 0, 0.7446], ["O", "2a", 0, 0, -0.0012], ["O", "2a", 0, 0, 0.5141], ["O", "4b", 0, 0.5, 0.0032], ["O", "8d", 0.2421, 0, 0.7533], ["O", "8d", 0.25, 0, 0.2558]], "relaxed_in": "r²SCAN", "starting_structure": "an ordered model of a disordered alloy, made by putting other elements into a structure from the Materials Project or the Crystallography Open Database and relaxing it with the learned potential PET-OMat"}, "values": {"binding_energy_from_the_valence_band_top_eV": 455.6, "binding_energy_shift_eV": 1.8, "initial_state_part_eV": -0.06, "screening_part_eV": 1.85, "counted_from": "the valence band's top", "reference_counted_from": "the Fermi level"}, "ground_state": {"method": "r²SCAN", "program": "our DFT code", "energy_above_hull_meV_per_atom": 10, "magnetic_order": "none"}, "run_times": {"this_property": ["Our DFT code, r²SCAN DFPT permittivity and Born charges with their ground state (20 atoms, 32 k-points, further k-points of its own for the field's response): 21 s on 16 vCPUs (AMD EPYC).", "pydefect, image-charge correction: 3 s on 4 vCPUs (AMD EPYC).", "Its runs, timed or not, include those on its reference."]}}